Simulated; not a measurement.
{"material": "amorphous SiO₂/largely crystalline HfO₂ with an oxide layer of 75% Pa and 25% In", "family": "dipole layers between amorphous silica and largely crystalline hafnia", "design": {"dopant": "In", "codopant": "Pa", "share": 75}, "added_cations_1e14_per_cm2": {"In": 1.81, "Pa": 5.44}, "method": "Learned potentials made this structure. NEP89 quenched the two films, and PET-MAD relaxed them, and then, with every mass set to 25 u, melted the middle of the stack at 5000 K, held it at 3200 K for 4.5 ps, cooled it to 1400 K in 9 ps and then to 100 K, and relaxed it. r²SCAN at 500 eV (PAW, Γ point, dipole correction) then relaxed it for up to 12 steps, towards 0.12 eV/Å. Atoms tagged 0 stayed where the potentials put them, and those tagged 2 moved as one body. The undoped stacks' and crystalline oxides' values were calculated beforehand in the DFT code, with the same PAW files. A threshold shift is the vacuum step of a blank, which is the same stack with a layer of HfO₂, less this stack's.", "check_against_measurements": "This method missed its check: for six elements, differences between mean shifts were 0.32 V off, where 0.25 was allowed and predicting no change gives 0.44. That supports a large change's direction, and not its size. The other quantities are unchecked. No measured shift was compared for In. No measured shift was compared for Pa.", "limits": "There is no silicon channel, gate metal or fixed charge, and the layer was put at the interface by hand. The potentials have no explicit long-range electrostatics. PET-MAD's energies favour large dipoles more than r²SCAN's do, so it probably exaggerates differences between layers. The slab's free faces can set its gap. The melt's height is fixed by an assumed volume for each oxide, which the added thickness mostly repeats.", "note": "This is one small glass. Its step scatters from glass to glass by 0.6 to 1.2 V, depending on the layer, so only the mean of many is a prediction. A state's shares are as the DFT code divides it among the atoms, and another division would give other shares.", "zero_of_the_shifts": "The blank only adds HfO₂ to HfO₂, which should shift nothing, yet its vacuum step lies 0.26 ± 0.05 V from that of the stack with no layer, for an unknown cause. So the zero of these shifts is unsure by about that much, and those from the blank were mostly more negative than the measured ones. This layer's mean shift is negative from the blank and positive from the stack with no layer, so the calculation doesn't show which way it moves a threshold.", "threshold_shift_of_all_cells_V": {"mean": -0.176, "standard_error": 0.06, "cells": 127, "mean_from_the_stack_with_no_layer": 0.085}, "r2SCAN": {"vacuum_step_hafnia_less_silica_eV": -0.747, "slab_gap_eV": 2.689, "highest_filled_state_shares": {"O": 0.94, "Si": 0.0, "Hf": 0.04, "In": 0.0, "Pa": 0.02}, "lowest_empty_state_shares": {"O": 0.1, "Si": 0.0, "Hf": 0.0, "In": 0.0, "Pa": 0.9}, "threshold_shift_V": -0.93, "largest_force_left_eV_per_angstrom": 0.091, "dopants": {"In": {"effective_coordination_number": 4.25, "oxygen_bond_angstrom": 2.087, "share_of_its_oxygens_on_Si": 0.75, "share_of_its_oxygens_on_Hf": 0.12}, "Pa": {"effective_coordination_number": 4.94, "oxygen_bond_angstrom": 2.157, "share_of_its_oxygens_on_Si": 0.27, "share_of_its_oxygens_on_Hf": 0.65}}, "Si_O_Si_bridges": 39, "oxygens_on_one_Si": 19, "O_O_bonds": 0}, "structure_from_the_learned_potentials": {"cell_angstrom": [10.5, 10.5, 30.0], "elements": "O O O O Si O O Si Si Si O O Si O O O O Si Si O O O O O Si Si O Si O O O O O Si Si Si O Si Si Si Si O O O O O O Si O O O O O O O O O O Si Si Si O O Si O O Si O O O Si O O O Hf O O Hf O O O Hf O O Hf O Hf Hf O O O O Hf Hf Hf O O O Hf Hf O O O O O O O Hf Hf Hf Hf O O Hf Hf O O O O Hf O O Hf Hf O Hf O Hf O O O Hf O O O O O O Hf O O O O O O In O Pa O O O O O Pa O O O Pa O O O O Pa O O O Pa In Pa O", "tags": "01001011111001110110111010011010100000000111001001101010000100000110111021211212122221222112111221122222221111111222111112112112121212122222121111111111111111111111111111", "positions_angstrom": [[6.782, 2.084, 7.694], [4.937, 8.717, 11.177], [2.41, 1.189, 8.491], [6.141, 0.869, 5.454], [2.303, 0.484, 9.95], [6.708, 7.78, 6.722], [3.986, 3.791, 15.689], [8.926, 2.381, 11.289], [9.89, 5.041, 9.932], [4.935, 2.6, 15.199], [2.932, 5.98, 18.222], [4.824, 8.987, 5.575], [7.979, 6.825, 7.14], [4.127, 1.21, 15.243], [4.388, 6.133, 10.326], [8.424, 8.028, 11.183], [10.348, 5.186, 8.376], [0.155, 5.991, 12.614], [7.986, 7.166, 9.886], [9.706, 1.882, 8.096], [1.561, 1.166, 14.279], [7.423, 2.785, 11.708], [6.418, 7.368, 9.606], [5.014, 4.557, 7.891], [5.094, 10.328, 11.091], [10.426, 5.354, 6.76], [1.465, 5.712, 6.308], [7.895, 7.34, 12.601], [2.036, 9.413, 9.581], [2.702, 5.34, 8.586], [9.829, 3.519, 10.517], [10.083, 3.88, 6.204], [1.274, 3.871, 16.53], [9.359, 0.531, 8.931], [7.016, 2.098, 6.081], [4.957, 0.007, 6.182], [5.346, 5.989, 5.632], [6.513, 0.741, 8.551], [1.21, 9.049, 8.214], [5.143, 7.518, 6.242], [9.977, 2.309, 6.55], [3.688, 0.488, 10.749], [1.073, 7.218, 13.204], [9.795, 1.996, 15.769], [9.336, 6.486, 6.265], [7.905, 10.429, 8.569], [0.324, 5.896, 10.971], [2.366, 6.455, 7.459], [0.948, 1.643, 6.215], [1.329, 1.28, 10.95], [6.073, 0.728, 10.122], [7.331, 5.355, 7.33], [0.68, 4.586, 13.213], [8.602, 1.874, 5.741], [9.061, 6.243, 12.967], [1.222, 7.476, 8.004], [6.362, 3.542, 5.681], [3.753, 7.246, 7.105], [2.174, 0.802, 6.895], [5.457, 7.191, 10.877], [5.979, 4.816, 6.611], [10.334, 9.829, 8.49], [5.356, 10.391, 7.78], [4.13, 4.898, 9.207], [1.809, 9.721, 6.867], [5.38, 6.546, 16.354], [1.613, 7.956, 14.542], [3.577, 0.885, 6.074], [9.148, 1.006, 10.464], [4.309, 3.589, 10.136], [4.215, 2.727, 20.648], [8.545, 7.534, 8.46], [7.602, 5.625, 22.719], [1.474, 3.985, 19.317], [2.35, 6.744, 23.016], [4.661, 7.634, 18.81], [10.089, 5.689, 17.826], [9.352, 1.492, 23.017], [5.787, 2.366, 21.011], [7.6, 8.151, 22.527], [2.346, 9.475, 17.319], [4.1, 4.16, 24.116], [4.092, 2.903, 22.533], [5.851, 8.116, 24.479], [2.35, 1.495, 23.017], [9.236, 1.644, 20.881], [5.852, 6.742, 23.011], [4.1, 9.409, 24.114], [2.353, 5.31, 24.546], [0.54, 9.066, 15.097], [8.977, 9.211, 20.113], [0.597, 8.15, 22.53], [7.64, 7.305, 20.344], [0.399, 5.698, 19.735], [9.835, 3.7, 17.075], [5.854, 5.308, 24.54], [0.598, 2.901, 22.535], [5.746, 6.893, 20.962], [0.544, 2.419, 20.242], [5.852, 1.493, 23.016], [9.351, 2.865, 24.488], [2.348, 8.117, 24.485], [5.85, 0.057, 24.542], [2.352, 0.059, 24.544], [4.1, 0.378, 22.724], [7.6, 2.9, 22.532], [1.652, 7.018, 15.894], [7.795, 3.267, 20.314], [9.028, 0.312, 18.932], [0.028, 7.738, 16.99], [0.655, 8.901, 20.52], [2.205, 1.604, 17.639], [5.286, 4.467, 18.053], [0.6, 9.406, 24.115], [7.601, 9.405, 24.113], [9.352, 0.055, 24.544], [9.523, 6.746, 20.905], [10.112, 2.112, 18.363], [7.388, 7.379, 18.427], [2.988, 0.246, 19.007], [2.09, 6.574, 20.848], [7.601, 0.376, 22.726], [3.936, 6.279, 20.116], [6.015, 1.09, 17.874], [9.35, 8.114, 24.482], [7.624, 9.171, 15.606], [8.05, 3.701, 18.154], [7.602, 4.159, 24.112], [2.661, 1.854, 20.794], [9.35, 5.308, 24.542], [6.205, 2.344, 16.266], [0.601, 4.157, 24.119], [2.571, 9.338, 20.328], [5.85, 2.868, 24.484], [5.843, 2.966, 13.875], [0.601, 0.374, 22.724], [0.603, 5.623, 22.726], [2.35, 2.867, 24.489], [9.353, 6.742, 23.013], [4.092, 8.153, 22.53], [8.451, 4.219, 15.568], [4.1, 5.627, 22.725], [3.378, 2.836, 12.648], [9.73, 4.082, 20.387], [4.696, 10.136, 18.115], [4.532, 10.056, 14.168], [7.557, 10.351, 17.385], [0.996, 0.54, 16.195], [9.646, 2.183, 12.764], [3.963, 4.281, 20.249], [4.352, 1.986, 19.052], [8.749, 7.635, 16.19], [6.404, 6.699, 12.136], [8.045, 2.452, 14.51], [5.459, 0.4, 12.555], [5.626, 9.134, 15.661], [3.127, 8.558, 14.445], [3.029, 3.927, 17.618], [7.817, 0.476, 14.604], [0.632, 0.306, 19.726], [7.641, 8.395, 13.744], [10.102, 9.815, 17.376], [4.018, 7.945, 16.943], [8.375, 5.606, 10.122], [7.349, 5.247, 19.938], [0.59, 7.7, 18.95], [1.428, 2.603, 12.698], [5.304, 2.809, 11.763], [6.934, 5.487, 17.594], [7.351, 1.501, 19.256]]}, "structure_after_r2SCAN": {"cell_angstrom": [10.5, 10.5, 30.0], "elements": "O O O O Si O O Si Si Si O O Si O O O O Si Si O O O O O Si Si O Si O O O O O Si Si Si O Si Si Si Si O O O O O O Si O O O O O O O O O O Si Si Si O O Si O O Si O O O Si O O O Hf O O Hf O O O Hf O O Hf O Hf Hf O O O O Hf Hf Hf O O O Hf Hf O O O O O O O Hf Hf Hf Hf O O Hf Hf O O O O Hf O O Hf Hf O Hf O Hf O O O Hf O O O O O O Hf O O O O O O In O Pa O O O O O Pa O O O Pa O O O O Pa O O O Pa In Pa O", "tags": "01001011111001110110111010011010100000000111001001101010000100000110111021211212122221222112111221122222221111111222111112112112121212122222121111111111111111111111111111", "positions_angstrom": [[6.782, 2.084, 7.694], [4.937, 8.736, 11.155], [2.41, 1.189, 8.491], [6.141, 0.869, 5.454], [2.285, 0.49, 9.947], [6.708, 7.78, 6.722], [3.911, 3.831, 15.619], [8.889, 2.413, 11.258], [9.847, 5.073, 9.915], [4.859, 2.66, 15.099], [2.849, 6.072, 18.117], [4.824, 8.987, 5.575], [7.979, 6.825, 7.14], [4.056, 1.27, 15.167], [4.366, 6.128, 10.327], [8.363, 8.068, 11.15], [10.348, 5.186, 8.376], [0.103, 6.071, 12.568], [7.943, 7.176, 9.87], [9.706, 1.882, 8.096], [1.474, 1.24, 14.236], [7.393, 2.807, 11.702], [6.377, 7.365, 9.566], [5.014, 4.557, 7.891], [5.083, 10.342, 11.066], [10.426, 5.354, 6.76], [1.465, 5.712, 6.308], [7.835, 7.4, 12.576], [2.03, 9.416, 9.582], [2.702, 5.34, 8.586], [9.805, 3.55, 10.5], [10.083, 3.88, 6.204], [1.222, 4.033, 16.438], [9.359, 0.531, 8.931], [7.016, 2.098, 6.081], [4.957, 0.007, 6.182], [5.346, 5.989, 5.632], [6.513, 0.741, 8.551], [1.21, 9.049, 8.214], [5.143, 7.518, 6.242], [9.977, 2.309, 6.55], [3.666, 0.49, 10.749], [1.017, 7.302, 13.134], [9.726, 2.151, 15.62], [9.336, 6.486, 6.265], [7.905, 10.429, 8.569], [0.26, 5.971, 10.927], [2.366, 6.455, 7.459], [0.948, 1.643, 6.215], [1.305, 1.312, 10.918], [6.053, 0.753, 10.104], [7.331, 5.355, 7.33], [0.637, 4.656, 13.133], [8.602, 1.874, 5.741], [9.02, 6.329, 12.955], [1.222, 7.476, 8.004], [6.362, 3.542, 5.681], [3.753, 7.246, 7.105], [2.174, 0.802, 6.895], [5.431, 7.199, 10.853], [5.979, 4.816, 6.611], [10.334, 9.829, 8.49], [5.356, 10.391, 7.78], [4.13, 4.898, 9.207], [1.809, 9.721, 6.867], [5.289, 6.687, 16.319], [1.546, 8.071, 14.457], [3.577, 0.885, 6.074], [9.12, 1.031, 10.452], [4.285, 3.568, 10.1], [4.104, 2.845, 20.515], [8.545, 7.534, 8.46], [7.493, 5.75, 22.572], [1.346, 4.093, 19.173], [2.241, 6.869, 22.868], [4.533, 7.775, 18.721], [9.966, 5.811, 17.701], [9.243, 1.617, 22.87], [5.673, 2.492, 20.862], [7.491, 8.276, 22.38], [2.175, 9.604, 17.238], [3.991, 4.285, 23.968], [3.983, 3.028, 22.385], [5.742, 8.241, 24.331], [2.241, 1.62, 22.87], [9.116, 1.763, 20.711], [5.743, 6.867, 22.863], [3.991, 9.534, 23.966], [2.244, 5.435, 24.398], [0.474, 9.185, 14.999], [8.851, 9.328, 19.993], [0.488, 8.275, 22.382], [7.542, 7.465, 20.213], [0.298, 5.819, 19.607], [9.772, 3.811, 16.965], [5.745, 5.433, 24.392], [0.49, 3.026, 22.387], [5.654, 7.001, 20.824], [0.433, 2.534, 20.099], [5.743, 1.618, 22.868], [9.242, 2.99, 24.34], [2.239, 8.242, 24.338], [5.742, 0.182, 24.395], [2.243, 0.184, 24.396], [3.991, 0.503, 22.576], [7.491, 3.025, 22.384], [1.597, 7.137, 15.809], [7.685, 3.394, 20.148], [8.891, 0.425, 18.82], [-0.061, 7.837, 16.873], [0.545, 9.02, 20.396], [2.104, 1.736, 17.525], [5.22, 4.576, 17.917], [0.492, 9.531, 23.967], [7.492, 9.53, 23.965], [9.243, 0.18, 24.396], [9.421, 6.871, 20.754], [10.025, 2.177, 18.189], [7.276, 7.529, 18.296], [2.852, 0.361, 18.91], [1.98, 6.686, 20.71], [7.492, 0.501, 22.578], [3.843, 6.4, 20.01], [5.879, 1.152, 17.746], [9.241, 8.239, 24.334], [7.534, 9.25, 15.554], [7.988, 3.807, 18.039], [7.494, 4.284, 23.965], [2.557, 1.962, 20.646], [9.241, 5.433, 24.394], [6.152, 2.388, 16.132], [0.492, 4.282, 23.971], [2.456, 9.452, 20.237], [5.741, 2.993, 24.336], [5.763, 3.033, 13.782], [0.492, 0.499, 22.577], [0.494, 5.748, 22.578], [2.241, 2.992, 24.342], [9.244, 6.867, 22.865], [3.983, 8.278, 22.382], [8.324, 4.291, 15.49], [3.991, 5.752, 22.577], [3.293, 2.853, 12.603], [9.628, 4.191, 20.243], [4.542, 10.212, 18.008], [4.471, 10.122, 14.087], [7.408, 10.409, 17.328], [0.863, 0.653, 16.155], [9.622, 2.243, 12.728], [3.821, 4.385, 20.087], [4.243, 2.107, 18.904], [8.669, 7.694, 16.064], [6.378, 6.702, 12.102], [7.972, 2.538, 14.425], [5.448, 0.464, 12.51], [5.531, 9.23, 15.61], [3.061, 8.655, 14.346], [2.964, 4.023, 17.548], [7.788, 0.556, 14.589], [0.524, 0.407, 19.572], [7.513, 8.473, 13.683], [9.923, 9.923, 17.214], [3.904, 8.069, 16.871], [8.325, 5.612, 10.1], [7.245, 5.391, 19.744], [0.485, 7.824, 18.819], [1.354, 2.645, 12.668], [5.239, 2.794, 11.729], [6.868, 5.611, 17.494], [7.215, 1.622, 19.108]]}, "run_times": ["melt and quench of 2 cells with the learned potential PET-MAD, 64 runs (170 atoms): 4,447 to 6,312 s each on 4 vCPUs (AMD EPYC).", "r²SCAN relaxation, 128 runs (170 atoms): 335 to 3,341 s each on 16 vCPUs (AMD EPYC, Intel Xeon).", "HSE06 single point, 4 runs (170 atoms): 583 to 734 s each on 16 vCPUs (AMD EPYC)."]}